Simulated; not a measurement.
{"material": "amorphous Ge₈₅Si₁₀La₅ oxide", "nominal_atomic_percent": {"Ge": 28.57, "La": 1.68, "O": 66.39, "Si": 3.36}, "how_its_cells_were_made": "The learned potential PET-MAD-S 1.6 cooled 6 melts of about 100 atoms (starting temperature 3200 to 3800 K) at 70 to 83 K/ps, with its pressure corrected to DFT's, to 45% of their starting temperature, and then to 300 K in a few ps. VASP, in r²SCAN+rVV10 without spin, then relaxed each glass's atoms and volume at 0 K. Springs kept the hot anions from pairing. So fast a quench leaves more disorder than a real glass has, and the composition may really crystallise or unmix.", "cell": "Number 4 of 6. One cell's values scatter about the glass's.", "atoms_in_the_cell": {"Ge": 29, "La": 2, "O": 67, "Si": 3}, "structure": {"method": "A learned potential's quench, last relaxed in r²SCAN+rVV10 by our DFT code.", "cubic_cell_side_angstrom": 11.543, "positions_angstrom": {"Ge": [[0.17, 3.64, 10.03], [8.6, 2.74, 4.51], [7.61, 3.97, 0.16], [6.75, 10.07, 10.04], [6.64, 3.64, 6.48], [10.67, 7.8, 5.5], [4.27, 5.33, 5.9], [2.63, 7.41, 4.3], [0.06, 9.17, 3.32], [8.65, 9.11, 7.9], [1.52, 11.4, 5.01], [10.08, 7.93, 10.57], [3.13, 4.36, 11.42], [0.28, 2.78, 4.52], [0.16, 10.2, 0.35], [6.02, 8.39, 0.85], [5.45, 11.08, 2.44], [2.63, 0.24, 1.06], [1.6, 3.9, 7.06], [5.57, 3.25, 9.49], [11.27, 10.43, 7.6], [4.41, 0.54, 10.12], [4.39, 9.9, 4.98], [6.41, 7.58, 6.08], [1.71, 1.24, 8.69], [3.08, 7.21, 1.1], [1.3, 6.63, 10.19], [1.54, 7.78, 7.35], [0.92, 2.84, 1.46]], "La": [[9.71, 5.48, 7.95], [9.6, 0.9, 10.22]], "O": [[6.83, 6.97, 1.45], [0.13, 11.16, 6.04], [1.1, 10.54, 3.53], [3.92, 5.81, 0.4], [1.8, 7.61, 11.49], [10.04, 3.5, 9.49], [2.18, 6.95, 8.74], [3.45, 5.85, 4.46], [7.06, 6.82, 4.6], [9.11, 7.83, 9.13], [6.59, 3.59, 1.57], [9.23, 7.8, 0.52], [5.43, 4.14, 5.32], [9.65, 10.6, 8.38], [2.19, 7.06, 2.56], [11.45, 9.0, 1.62], [0.77, 7.88, 4.41], [0.73, 4.12, 5.56], [0.27, 0.25, 8.72], [6.86, 4.23, 10.16], [2.75, 7.79, 6.12], [0.16, 3.44, 2.91], [10.2, 2.33, 5.05], [3.11, 4.75, 7.09], [8.25, 1.9, 3.03], [2.54, 3.53, 1.26], [3.26, 0.47, 8.81], [11.17, 9.26, 10.49], [8.28, 4.43, 4.21], [8.66, 5.3, 0.41], [11.08, 6.5, 10.13], [0.52, 4.47, 8.34], [10.11, 8.89, 4.16], [9.65, 6.35, 5.34], [3.74, 8.73, 3.86], [6.66, 8.47, 10.78], [10.75, 0.06, 0.36], [9.0, 6.48, 2.79], [3.99, 3.71, 10.07], [1.57, 4.92, 10.64], [5.3, 6.44, 6.81], [1.34, 1.18, 1.75], [3.07, 10.88, 5.66], [7.89, 4.66, 7.1], [6.44, 9.81, 1.78], [4.29, 8.42, 0.99], [3.6, 1.19, 11.51], [7.9, 7.77, 6.95], [5.54, 3.21, 7.78], [1.35, 2.31, 10.01], [1.07, 9.34, 7.97], [6.14, 0.97, 1.73], [1.51, 1.55, 4.56], [8.23, 2.28, 0.37], [7.1, 9.84, 8.35], [1.8, 2.17, 7.22], [7.47, 2.26, 5.75], [5.55, 9.1, 6.03], [1.88, 10.49, 0.16], [3.71, 11.14, 2.24], [11.31, 3.31, 0.24], [0.09, 6.9, 6.8], [5.51, 11.01, 4.17], [5.06, 10.5, 10.32], [7.93, 11.08, 10.74], [5.81, 1.58, 9.93], [10.15, 9.0, 6.76]], "Si": [[8.44, 6.04, 4.25], [8.41, 6.65, 1.31], [7.27, 2.09, 1.77]]}}, "density": {"method": "The volume that VASP's r²SCAN+rVV10 gave after the learned potential's quench.", "known_error": "It was 4% from the measured density (root mean square) in 45 oxide glasses and dense films.", "g_per_cm3": 3.82}, "thermal_conductivity": {"method": "Calculated by the harmonic theory of Allen and Feldman, in r²SCAN+rVV10 without spin, by our plane-wave PAW DFT code. That relaxed the cell's atoms again at its volume, to 0.003 eV/Å, and found its force constants by perturbation theory, at 500 eV and Γ. They were interpolated to 4×4×4 wavevectors, with the long-ranged forces of the Born charges. A mode's diffusivity sums its couplings to the others by the heat flux, and we gave that sum's delta function a Gaussian's standard deviation of 1.1 meV, which is four spacings of the lower half of the modes. The modes have Bose–Einstein statistics, and the structure is frozen at every temperature. Anharmonicity, the long free paths of sound waves, any electrons' heat and a film's interfaces are left out.", "known_error": "It usually reads low, and it failed its check on films. For about 55 bulk oxide glasses at room temperature, it gave a median 0.8 of the measured value, and 0.65 to 1.1 for eight in ten. About a quarter of those were measured as diffusivities, which we multiplied by our own heat capacities. For 19 oxide and nitride films the median was 0.8 too, but that range was 0.5 to 1.6, and it predicted the changes between one laboratory's films no better than assuming none. In–Zn and In–Ga–Zn oxides read 0.45 to 0.75, and no oxide of Hf or Zr could be checked. Other temperatures are nearly unchecked, and the cold values can be much lower still, as Si₃N₄'s was at 100 K.", "at_300_k_w_per_m_k": 0.619, "along_x_y_and_z_at_300_k_w_per_m_k": [0.632, 0.554, 0.672], "by_temperature_w_per_m_k": {"100 K": 0.384, "150 K": 0.487, "200 K": 0.549, "250 K": 0.59, "300 K": 0.619, "400 K": 0.658, "500 K": 0.68, "600 K": 0.695}}, "dielectric_response": {"method": "Perturbation theory in r²SCAN+rVV10 by our DFT code, on a shifted 2×2×2 mesh, with the ions' part from the harmonic modes at Γ. One soft mode can dominate that part in a cell.", "known_error": "These weren't themselves checked against measurements. In 356 oxide cells both constants were a median 2% above those of a method in VASP, whose static constant erred by about 25% against measured oxides. That one was 1.6 to 1.8 times too high for five of nine films with much La or Zr, and only 0.4 to 0.6 of the four highest measured constants, those of Nb₂O₅, SrTa₂O₆, LaLuO₃ and a bismuth borate.", "electronic_dielectric_constant": 2.75, "static_dielectric_constant": 6.29, "mean_born_charges_e": {"Ge": 3.34, "La": 3.95, "O": -1.71, "Si": 3.38}}, "run_times": ["r²SCAN+rVV10 relaxation, perturbation theory with a field and Allen–Feldman sums in our DFT code (101 atoms): 704 s on 16 vCPUs (AMD EPYC)."]}